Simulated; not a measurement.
{"formula": "Ba2Au6GeSb", "space_group": "C2/m", "property": "relaxed structure and formation energy", "method": {"name": "r²SCAN", "program": "dft", "known_error": "On alloys and other crystals with few anions or none in our tests, it missed measured formation enthalpies by 0.05 eV per atom and volumes by 1.5% on average. Its competing phases and elements may have used any of our builds. Put on one zero, their energies agreed within 0.13 meV per atom in nine of ten, but about one magnetic run in fifty ended in another state."}, "notes": ["A learned potential took the relaxation's first steps, and DFT finished it. No distortion of lower symmetry was looked for, except any that an order of spins or orbitals brings, so the crystal may be unstable against one.", "The values with spin–orbit coupling rest on a further run, with no atom moved. All the others leave it out.", "The hull is built from a list of measured and predicted phases of these elements, in the same method. Most of those were relaxed by a learned potential and then loosely by DFT, which in a few left the potential's cell as it was.", "In our tests the cohesive energies of 22 transition metals missed by 0.4 eV per atom on average, and a compound carries its elements' errors in proportion.", "The states at the Fermi level are averaged over about 0.1 eV.", "A label such as Au1 counts that element's sites, in the structure's order.", "Our list of phases has no other structure of this formula, so none was compared."], "values": {"formation_energy_eV_per_atom": -0.501, "energy_above_hull_meV_per_atom": 122, "cohesive_energy_eV_per_atom": 3.6, "band_gap_eV": 0.0, "states_at_fermi_level_per_eV_per_atom": 0.35, "unenhanced_sommerfeld_coefficient_mJ_per_K2_per_mol_of_atoms": 0.81, "density_g_per_cm3": 10.64, "volume_Å3_per_atom": 25.77, "magnetic_order": "none", "formation_energy_with_spin_orbit_eV_per_atom": -0.493, "band_gap_with_spin_orbit_eV": 0.0, "states_at_fermi_level_with_spin_orbit_per_eV_per_atom": 0.36, "dimensions_of_bonding": 3, "is_polar": false, "nearest_neighbours_Å": {"Au–Ge": 2.58, "Au–Sb": 2.82, "Ba–Au": 3.32}, "neighbours": {"Ba": "11 Au at 3.32 to 3.86 Å, 2 Sb at 3.75 Å and 2 Ge at 3.84 Å", "Au1": "1 Ge at 2.74 Å, 1 Sb at 2.86 Å, 6 Au (2 at 2.92, 2 at 3.00 and 2 at 3.44 Å) and 3 Ba (2 at 3.32 and 1 at 3.58 Å)", "Au2": "1 Ge at 2.58 Å, 1 Sb at 2.82 Å, 4 Au at 2.85 to 3.00 Å and 4 Ba at 3.41 to 3.86 Å", "Ge": "6 Au (4 at 2.58 and 2 at 2.74 Å)", "Sb": "6 Au (4 at 2.82 and 2 at 2.86 Å) and 4 Ba at 3.75 Å"}, "lowest_mixture_of_other_formulas": [{"formula": "BaAu5Ge2", "space_group": "Pnma", "share_of_atoms": 0.4, "formation_energy_eV_per_atom": -0.386, "structure_is_from": "the Materials Project"}, {"formula": "BaAu5", "space_group": "P6/mmm", "share_of_atoms": 0.3, "formation_energy_eV_per_atom": -0.486, "structure_is_from": "the Materials Project"}, {"formula": "BaAuSb", "space_group": "P6_3/mmc", "share_of_atoms": 0.3, "formation_energy_eV_per_atom": -1.077, "structure_is_from": "the Materials Project"}], "energy_above_that_mixture_meV_per_atom": 122}, "structure": {"cell": {"a": 13.238, "b": 5.72, "c": 9.145, "beta": 131.89}, "sites": [["Ba", "4i", 0.2443, 0, 0.7068], ["Au", "4i", 0.2475, 0, 0.1019], ["Au", "8j", 0.0056, 0.2509, 0.7713], ["Ge", "2a", 0, 0, 0], ["Sb", "2d", 0, 0.5, 0.5]], "relaxed_in": "r²SCAN", "before_relaxation": {"source": "a calculated one from the Alexandria database", "space_group": "C2/m", "cell": {"a": 13.321, "b": 5.827, "c": 9.248, "beta": 132.01}, "sites": [["Ba", "4i", 0.2437, 0, 0.7082], ["Au", "4i", 0.247, 0, 0.1015], ["Au", "8j", 0.0035, 0.2503, 0.7675], ["Ge", "2a", 0, 0, 0], ["Sb", "2d", 0, 0.5, 0.5]]}}, "notes_on_the_results": {"notes": ["The formation energy is relative to bcc Ba, fcc Au, diamond Ge and rhombohedral Sb.", "No lower state came from starting with parallel spins."]}, "run_times": {"relaxation_and_ground_state": ["The learned potential PET-MAD, first guess at the structure, which DFT may not use (10 atoms): 10 s on 4 vCPUs (Intel Xeon).", "r²SCAN single point, 2 runs (10 atoms): 21 s (144 k-points, light settings) and 28 s (45 k-points, spin-polarised) on 4 vCPUs (Intel Xeon).", "r²SCAN single point, 3 runs (10 atoms): from 8 s (360 k-points) to 13 s (144 k-points, spin-polarised, light settings) on 16 vCPUs, summing to 32 s.", "r²SCAN relaxation (10 atoms, 160 k-points, 5 steps): 19 s on 16 vCPUs (Intel Xeon).", "r²SCAN single point with band energies (10 atoms, 180 k-points, bands at 258 k-points): 34 s on 16 vCPUs (Intel Xeon).", "r²SCAN single point with density of states (10 atoms, 75 k-points, 600-point k-mesh for the density of states): 25 s on 16 vCPUs (Intel Xeon).", "r²SCAN+SOC single point with density of states (10 atoms, 75 k-points, 600-point k-mesh for the density of states): 77 s on 16 vCPUs (Intel Xeon).", "Together these used 54 vCPU-minutes."]}}